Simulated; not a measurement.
{"series": "Loss of a proton from M(III) with 2 × malonate, at a net charge of −1", "what_changes": "the element M", "about": "These values are gathered from the members' own records, and the series may have further members that aren't given here. A pair of members is compared in the methods that have both. The methods disagree on it if two put it in opposite orders, each by more than any stated margin, and it's otherwise too close to tell if one is within that margin. Signs are counted likewise. A percentage is null where the mean size is within the margin. Agreement between methods doesn't show that they're right.", "quantities": [{"quantity": "pKa, with 12 outer waters", "methods_and_checks": ["Single points in def2-TZVPD and SMD water, with any CCSD(T) in a local approximation (DLPNO) and near its basis limit, on B3LYP-D4's structures and vibrations of the lowest forms that a learned potential proposed, at 25 °C. Any CCSD(T) has ωB97M-V's outer waters. All methods share their arrangements, which scatter by about 6 kJ/mol a solute, so small differences between members may be chance. Against 183 pKa values of complexes and oxoacids that were measured, or follow from measured constants, ωB97M-V's values with 12 outer waters were 1.6 powers of ten off on average (26% of their mean size), with a mean error of −0.3. The other methods' average misses were: PBE0-D3(BJ) 2.2, r²SCAN-D4 2.6, CCSD(T) 2.1 (on 81). Between like-charged cases that differ only in the ion or the ligand, the 1548 changes were off by 55% of their measured mean size, and 90% of the 1221 of a power of ten or more had the right sign. Within one oxidation state, the 563 changes were off by 80% of their measured mean size, and 85% of the 362 of a power of ten or more had the right sign. The check of ωB97M-V, whose marks were 2 powers of ten, 50% and 85%, was missed. "], "members": [{"member": "Ru", "note": "[Ru(C₃H₂O₄)₂(H₂O)₂]⁻ ⇌ [Ru(C₃H₂O₄)₂(OH)(H₂O)]²⁻ + H⁺.", "ωB97M-V": 7.3, "PBE0-D3(BJ)": 7.3, "r²SCAN-D4": 6.2}, {"member": "Ce", "note": "[Ce(C₃H₂O₄)₂(H₂O)₄]⁻ ⇌ [Ce(C₃H₂O₄)₂(OH)(H₂O)₂]²⁻ + H₂O + H⁺.", "ωB97M-V": 13.6, "PBE0-D3(BJ)": 10.4, "r²SCAN-D4": 10.5}], "agreement": {"margin": 0.5, "all methods": {"on_each_member's_sign": {"agree": 2, "disagree": 0}, "on_each_pair's_order": {"agree": 1, "disagree": 0}}, "PBE0-D3(BJ) against ωB97M-V": {"on_each_member's_sign": {"agree": 2, "disagree": 0}, "on_each_pair's_order": {"agree": 1, "disagree": 0}, "mean_difference": -1.6, "mean_absolute_difference_as_percent_of_the_mean_size": 15.3, "mean_absolute_difference_in_changes_between_members_as_percent_of_their_mean_size": 50.8}, "r²SCAN-D4 against ωB97M-V": {"on_each_member's_sign": {"agree": 2, "disagree": 0}, "on_each_pair's_order": {"agree": 1, "disagree": 0}, "mean_difference": -2.1, "mean_absolute_difference_as_percent_of_the_mean_size": 20.1, "mean_absolute_difference_in_changes_between_members_as_percent_of_their_mean_size": 31.7}}}, {"quantity": "pKa, with no outer waters", "methods_and_checks": ["Single points in def2-TZVPD and SMD water, with any CCSD(T) in a local approximation (DLPNO) and near its basis limit, on B3LYP-D4's structures and vibrations of the lowest forms that a learned potential proposed, at 25 °C. Each species' form was chosen by ωB97M-V, allowing for outer waters, and so needn't be its lowest without them, or in another method. Against 184 pKa values of complexes and oxoacids that were measured, or follow from measured constants, ωB97M-V's values with no outer waters were 3.7 powers of ten off on average (61% of their mean size), with a mean error of −1.6. The other methods' average misses were: PBE0-D3(BJ) 3.7, r²SCAN-D4 3.6, LC-ωPBE-D3(BJ) 3.8, CCSD(T) 4.3 (on 98). Between like-charged cases that differ only in the ion or the ligand, the 1583 changes were off by 91% of their measured mean size, and 87% of the 1256 of a power of ten or more had the right sign. Within one oxidation state, the 564 changes were off by 118% of their measured mean size, and 85% of the 363 of a power of ten or more had the right sign. The check of ωB97M-V, whose marks were 2 powers of ten, 50% and 85%, was missed. "], "members": [{"member": "Ru", "note": "[Ru(C₃H₂O₄)₂(H₂O)₂]⁻ ⇌ [Ru(C₃H₂O₄)₂(OH)(H₂O)]²⁻ + H⁺.", "ωB97M-V": 4.7, "PBE0-D3(BJ)": 7.3, "r²SCAN-D4": 5.4, "LC-ωPBE-D3(BJ)": 7.4}, {"member": "Ce", "note": "[Ce(C₃H₂O₄)₂(H₂O)₄]⁻ ⇌ [Ce(C₃H₂O₄)₂(OH)(H₂O)₂]²⁻ + H₂O + H⁺.", "ωB97M-V": 12.0, "PBE0-D3(BJ)": 14.2, "r²SCAN-D4": 13.1, "LC-ωPBE-D3(BJ)": 14.2}], "agreement": {"margin": 0.5, "all methods": {"on_each_member's_sign": {"agree": 2, "disagree": 0}, "on_each_pair's_order": {"agree": 1, "disagree": 0}}, "PBE0-D3(BJ) against ωB97M-V": {"on_each_member's_sign": {"agree": 2, "disagree": 0}, "on_each_pair's_order": {"agree": 1, "disagree": 0}, "mean_difference": 2.4, "mean_absolute_difference_as_percent_of_the_mean_size": 28.7, "mean_absolute_difference_in_changes_between_members_as_percent_of_their_mean_size": 5.5}, "r²SCAN-D4 against ωB97M-V": {"on_each_member's_sign": {"agree": 2, "disagree": 0}, "on_each_pair's_order": {"agree": 1, "disagree": 0}, "mean_difference": 0.9, "mean_absolute_difference_as_percent_of_the_mean_size": 10.8, "mean_absolute_difference_in_changes_between_members_as_percent_of_their_mean_size": 5.5}, "LC-ωPBE-D3(BJ) against ωB97M-V": {"on_each_member's_sign": {"agree": 2, "disagree": 0}, "on_each_pair's_order": {"agree": 1, "disagree": 0}, "mean_difference": 2.45, "mean_absolute_difference_as_percent_of_the_mean_size": 29.3, "mean_absolute_difference_in_changes_between_members_as_percent_of_their_mean_size": 6.8}}}]}